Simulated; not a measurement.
{"formula": "Sc2FeAuC", "space_group": "P4/mmm", "property": "magnetocrystalline anisotropy and orbital moments", "method": {"name": "r²SCAN with spin–orbit coupling, in the projected form, by second variation, summed by tetrahedra", "program": "dft", "known_error": "On 20 ferromagnetic metals in our tests, given their measured structures and orders, it had the measured easy direction for 16 and the anisotropy constant within a factor of two for 10, but another order can reverse its sign. r²SCAN has no unique form for spins that can tilt. On 60 random magnets with small cells, in the DFT code but with smearing, older PAW data and coarser k-meshes, the spin–orbit part in its multicollinear form, which we trust less, differed from the projected form's by a median of 21%, and had the other sign for 6. In the projected form, second variation came within 10% of self-consistent runs for 56 of the 58 of those that had both."}, "notes": ["In the calculated order, spins are opposed in all of the Fe–Fe pairs at 3.70 Å and in none at 4.58 Å. The real crystal's pattern can be another.", "With so heavy an element, second variation can be a third off a self-consistent result.", "The anisotropy is for 0 K, and includes the dipolar energy. We haven't tested the orbital moments against measurements.", "The remaining notes are on the crystal's structure and ground state.", "r²SCAN can give a metal moments that are too large, or that the real one lacks, and can choose the wrong order."], "values": {"anisotropy_constant_MJ_per_m3": -2.04, "anisotropy_energy_meV_per_magnetic_atom": -0.99, "easy_plane_at_right_angles_to": "c", "direction_is_clear_of_the_k_point_error": true, "orbital_moments_μB": {"spins along c": {"Fe": 0.04}, "spins along a": {"Fe": 0.011}}}, "structure": {"cell": {"a": 4.583, "c": 3.702}, "sites": [["Sc", "2e", 0, 0.5, 0.5], ["Fe", "1a", 0, 0, 0], ["Au", "1c", 0.5, 0.5, 0], ["C", "1b", 0, 0, 0.5]], "relaxed_in": "r²SCAN", "starting_structure": "a calculated one from the Open Quantum Materials Database"}, "ground_state": {"method": "r²SCAN", "program": "dft", "energy_above_hull_meV_per_atom": 0, "magnetic_order": "antiferromagnetic"}, "notes_on_the_results": {"notes": ["Spin–orbit coupling is added to the collinear state by second variation. In r²SCAN the spin moments within atomic spheres are Fe ±2.01 μB.", "The spins lie in the plane at right angles to c. Along c they cost 0.99 meV per magnetic atom more, so K = −2.04 MJ/m³, to within about 0.20 from the k-points and how they are summed.", "In meV per magnetic atom, the energy along a less that along c is made of −0.97 from spin–orbit coupling in second variation with smearing, −0.01 from removing the smearing and −0.02 from the dipolar fields between the atoms (without a sample's shape). Half the change in each element's spin–orbit energy is Sc −0.01, Fe −0.11, Au −0.41, C +0.00. That splits what two elements cause together equally between them, and would add up to the first part if second order were exact. Here the shares add up to −0.53, which is far from it, so they are at best a rough guide to which element causes the anisotropy.", "Orbital moments are means over a site's atoms, projected on orthogonalised (Löwdin) atomic orbitals, in second variation, and positive where parallel to the atom's spin.", "The dipolar part is summed over the spin density of the run without spin–orbit coupling. It leaves out each atom's field on itself, taking an atom to be all the points that lie nearest to it. With touching spheres as the atoms, it would be −0.03 meV per magnetic atom, in place of −0.02.", "In its projected form, r²SCAN sees the spin density only along the direction that is being tested, so a tilt of the spins away from that direction has no exchange field.", "The finest k-mesh has 6,912 points. The directions' energies are summed on it by tetrahedra, which have no smearing but converge more slowly with the k-mesh. The density, the spin and orbital moments and the elements' shares have a Gaussian smearing of 0.1 eV. The PAW data and the cutoff, of 561 eV, are the defaults of the DFT code."]}, "run_times": {"this_property": ["r²SCAN single point (10 atoms, 256 k-points, spin-polarised): 14 s on 4 vCPUs (Intel Xeon).", "NumPy and SciPy, dipolar sum over the spin density: 4 s on 4 vCPUs (Intel Xeon).", "r²SCAN single point with force-theorem magnetic anisotropy, continued from the converged state, 2 runs (10 atoms, 256 k-points, spin-polarised): 1.9 min (2,048-point k-mesh for the non-self-consistent bands) and 4.4 min (6,912-point k-mesh for the non-self-consistent bands) on 4 vCPUs (Intel Xeon).", "Together these used 27 vCPU-minutes."]}}